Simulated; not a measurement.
{"formula": "Nd2Ti2O5S2", "space_group": "I4/mmm", "property": "Bader charges", "method": {"name": "r²SCAN, with Bader's analysis of the density", "program": "our DFT code", "known_error": "In our tests on ten compounds of lanthanides with 4f in the core, our DFT code's charge on the lanthanide was 0.03 to 0.08 e higher than VASP's, and no other element's differed by more."}, "notes": ["Sites are numbered by element in the order of the structure's list, and are given only where an element's atoms differ by 0.05 e or more.", "A Bader charge is not an oxidation state: in a salt it's usually smaller, and in an alloy it also counts how the atoms share the space.", "Our own script averages the atoms' charges, and gives any maximum of the density on a bond between two like atoms of a non-metal or metalloid to those atoms.", "The remaining notes are on the crystal's structure and ground state.", "Nd is calculated as trivalent, with its 4f electrons held in the core, so their moment and levels are left out. Its PAW file is pslibrary's, regenerated with an added f projector that was set by agreement with VASP.", "The gap in r²SCAN is typically 20 to 30% too narrow, by our tests."], "structure": {"cell": {"a": 3.847, "c": 23.306}, "sites": [["Nd", "4e", 0, 0, 0.3349], ["Ti", "4e", 0, 0, 0.0769], ["O", "2a", 0, 0, 0], ["O", "8g", 0, 0.5, 0.0958], ["S", "4e", 0, 0, 0.2032]], "relaxed_in": "r²SCAN", "starting_structure": "a measured one from the Crystallography Open Database"}, "values": {"mean_charges_e": {"Nd": 2.06, "Ti": 2.32, "O": -1.24, "S": -1.29}, "charges_of_unlike_sites_e": {"O1": -1.07, "O2": -1.28}, "mean_basin_volumes_Å3": {"Nd": 16.1, "Ti": 7.5, "O": 14.8, "S": 24.2}}, "ground_state": {"method": "r²SCAN", "program": "our DFT code", "energy_above_hull_meV_per_atom": 0, "magnetic_order_without_4f_moments": "none"}, "run_times": {"this_property": ["Our DFT code, r²SCAN single point with Bader charges (11 atoms, 256 k-points): 15 s on 4 vCPUs (AMD EPYC)."]}}